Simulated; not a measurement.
{"formula": "Ag3FeV2O8", "space_group": "C2/c", "property": "surface energy and band edges", "of": {"face": "(1 0 0)", "termination": "AgO (out of AgVO2), with VO (out of AgVO2) at 1.69 Å and O at 2.24 Å beneath it as cut"}, "method": {"name": "r²SCAN+U (U = 2.5 eV on Fe and 1 eV on V) on a slab", "program": "dft", "known_error": "Magnets with a gap are untested, and on ten faces of other crystals ionisation energies were on average 0.8 eV too low in r²SCAN and 0.4 eV off in HSE06, and up to 1.7 and 1.1 too low. No slab in those tests had a U."}, "notes": ["The slab was started in the crystal's magnetic order, and no other was tried at the face.", "The moments are sizes, for each element's outermost atoms, however deep those lie. Each is within a sphere whose radius is about 0.4 of its atom's shortest bond, so a change in that bond at the face changes the value by that alone.", "The cut isn't flat, but goes round some atoms.", "The cut breaks 16.4 Ag–O (2.32 to 2.58 Å) and 5.5 Fe–O (1.99 Å) bonds per nm², for the two new faces together.", "With a U, the d or f electrons at a face may have several states, and no other was sought.", "The slab is bare and stoichiometric. A learned potential (PET-OMat) chose its cut and starting positions, from which r²SCAN+U relaxed it, with its middle held. A reconstruction may have been missed.", "The remaining notes are on the crystal's structure and ground state.", "In our tests on oxides, the gap in r²SCAN with a U missed measured ones by 0.5 eV on average, and was about as often too wide as too narrow.", "r²SCAN+U can choose the wrong magnetic order, or give one to a crystal that really has none."], "values": {"surface_energy_J_per_m2": 0.75, "ionisation_energy_eV": 6.4, "electron_affinity_eV": 4.6, "gap_at_face_eV": 1.79, "tensile_surface_stress_averaged_over_directions_N_per_m": 0.3, "outer_atoms_move_out_from_slab_middle_A": {"O": -0.09, "Ag": -0.45}, "moment_within_spheres_of_topmost_atoms_μB": {"Fe": 3.86}, "their_moment_within_spheres_in_the_crystal_μB": {"Fe": 4.0}}, "structure": {"cell": {"a": 9.834, "b": 5.068, "c": 14.479, "beta": 95.15}, "sites": [["Ag", "4e", 0, 0.0375, 0.25], ["Ag", "8f", 0.1575, 0.444, 0.6484], ["Fe", "4a", 0, 0, 0], ["V", "8f", 0.1674, 0.4645, 0.8972], ["O", "8f", 0.0562, 0.1914, 0.8851], ["O", "8f", 0.1094, 0.3227, 0.4751], ["O", "8f", 0.1658, 0.1398, 0.0734], ["O", "8f", 0.1647, 0.3708, 0.2952]], "relaxed_in": "r²SCAN+U (U = 2.5 eV on Fe and 1 eV on V)", "starting_structure": "a measured one from the Crystallography Open Database", "slab": {"atoms": 280, "thickness_A": 24.5, "surface_cell": {"a": 10.14, "b": 14.48, "gamma": 90.0}}}, "ground_state": {"method": "r²SCAN+U", "program": "dft", "energy_above_hull_meV_per_atom": 0, "magnetic_order": "antiferromagnetic"}, "notes_on_the_results": {"notes": ["HSE06 wasn't run on this slab, and so gives no band edges, but it gives the crystal a gap of 2.82 eV."]}, "run_times": {"this_property": ["The learned potential PET-OMat, first guess at the structure, which DFT may not use (56 atoms): 17 s on 4 vCPUs (Intel Xeon).", "The learned potential PET-OMat, screening and relaxations of candidate slabs, 5 runs: from 10 s (at most 96 atoms) to 22 min (at most 190 atoms, 13 faces) on 16 vCPUs (Intel Xeon), summing to 33 min.", "r²SCAN+U relaxation in a fixed cell, 5 runs (spin-polarised, cell with vacuum): from 51 s (56 atoms, 6 k-points, 8 steps) to 9.2 min (168 atoms, 4 k-points, 8 steps) on 16 vCPUs, summing to 20 min.", "r²SCAN+U relaxation in a fixed cell (280 atoms, 4 k-points, spin-polarised, cell with vacuum, 7 steps): 10 min on 32 vCPUs (Intel Xeon).", "r²SCAN+U single point, 12 runs (spin-polarised): from 27 s (56 atoms, 20 k-points) to 8.8 min (280 atoms, 4 k-points, cell with vacuum) on 16 vCPUs, summing to 27 min.", "r²SCAN+U single point with band energies, 4 runs (spin-polarised): from 26 s (56 atoms, 12 k-points, bands at 1 k-point) to 22 min (280 atoms, 4 k-points, bands at 14 k-points, cell with vacuum) on 16 vCPUs, summing to 36 min.", "HSE06 single point with band energies (56 atoms, 8 k-points, bands at 6 k-points, spin-polarised): 4.3 min on 32 vCPUs (AMD EPYC).", "HSE06 single point, 2 runs (spin-polarised, cell with vacuum): 3.2 min (56 atoms, 6 k-points) and 6.8 min (112 atoms, 3 k-points) on 16 vCPUs.", "Together these used 41 vCPU-hours.", "These runs were for 3 cuts of its faces together."]}}